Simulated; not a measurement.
{"material": "amorphous SiO₂/largely crystalline HfO₂ with an oxide layer of 50% Mo and 50% Ta", "family": "dipole layers between amorphous silica and largely crystalline hafnia", "design": {"dopant": "Mo", "codopant": "Ta", "share": 50}, "added_cations_1e14_per_cm2": {"Mo": 3.63, "Ta": 3.63}, "method": "Learned potentials made this structure. NEP89 quenched the two films, and PET-MAD relaxed them, and then, with every mass set to 25 u, melted the middle of the stack at 5000 K, held it at 3200 K for 4.5 ps, cooled it to 1400 K in 9 ps and then to 100 K, and relaxed it. r²SCAN at 500 eV (PAW, Γ point, dipole correction) then relaxed it for up to 12 steps, towards 0.12 eV/Å. Atoms tagged 0 stayed where the potentials put them, and those tagged 2 moved as one body. The undoped stacks' and crystalline oxides' values were calculated beforehand in the DFT code, with the same PAW files. A threshold shift is the vacuum step of a blank, which is the same stack with a layer of HfO₂, less this stack's.", "check_against_measurements": "This method missed its check: for six elements, differences between mean shifts were 0.32 V off, where 0.25 was allowed and predicting no change gives 0.44. That supports a large change's direction, and not its size. The other quantities are unchecked. No measured shift was compared for Mo.", "limits": "There is no silicon channel, gate metal or fixed charge, and the layer was put at the interface by hand. The potentials have no explicit long-range electrostatics. PET-MAD's energies favour large dipoles more than r²SCAN's do, so it probably exaggerates differences between layers. The slab's free faces can set its gap. The melt's height is fixed by an assumed volume for each oxide, which the added thickness mostly repeats.", "note": "This is one small glass. Its step scatters from glass to glass by 0.6 to 1.2 V, depending on the layer, so only the mean of many is a prediction. A state's shares are as the DFT code divides it among the atoms, and another division would give other shares.", "zero_of_the_shifts": "The blank only adds HfO₂ to HfO₂, which should shift nothing, yet its vacuum step lies 0.26 ± 0.05 V from that of the stack with no layer, for an unknown cause. So the zero of these shifts is unsure by about that much, and those from the blank were mostly more negative than the measured ones.", "threshold_shift_of_all_cells_V": {"mean": -0.344, "standard_error": 0.074, "cells": 125, "mean_from_the_stack_with_no_layer": -0.078}, "r2SCAN": {"vacuum_step_hafnia_less_silica_eV": -1.254, "slab_gap_eV": 2.296, "highest_filled_state_shares": {"O": 0.95, "Si": 0.0, "Hf": 0.04, "Mo": 0.0, "Ta": 0.01}, "lowest_empty_state_shares": {"O": 0.37, "Si": 0.01, "Hf": 0.0, "Mo": 0.56, "Ta": 0.06}, "threshold_shift_V": -0.523, "largest_force_left_eV_per_angstrom": 0.229, "dopants": {"Mo": {"effective_coordination_number": 4.27, "oxygen_bond_angstrom": 1.803, "share_of_its_oxygens_on_Si": 0.17, "share_of_its_oxygens_on_Hf": 0.39}, "Ta": {"effective_coordination_number": 5.04, "oxygen_bond_angstrom": 1.931, "share_of_its_oxygens_on_Si": 0.26, "share_of_its_oxygens_on_Hf": 0.37}}, "Si_O_Si_bridges": 44, "oxygens_on_one_Si": 8, "O_O_bonds": 0}, "structure_from_the_learned_potentials": {"cell_angstrom": [10.5, 10.5, 31.0], "elements": "O O Si O Si Si Si O O O O Si O O O O O O O Si O Si O Si O Si Si O O Si O Si O O O O O Si O O Si O Si Si O O Si O O O O Si Si O O O Si O Si O O O O O O O O Si O Si Si O O O O O Hf O O Hf Hf Hf O O Hf O O O O O Hf O O Hf Hf Hf Hf O O O O O Hf O Hf O O O Hf O O O O O O O Hf Hf Hf Hf Hf O Hf Hf O O O O O O Hf O O Hf O O O Hf O O Hf O O O O O O O Mo O O O O Mo Ta O O O O O O Ta O Mo O O O O Ta O Ta Mo O O", "tags": "101011100100100101101010100100100100001110111010000001001110011101100010112121111111211222211212121111211221211222221111112121111111211112211111111111111111111111111111111111", "positions_angstrom": [[3.435, 1.224, 10.146], [4.858, 1.587, 7.816], [5.02, 6.899, 9.717], [4.294, 5.002, 6.894], [0.051, 10.18, 13.427], [4.141, 0.816, 11.538], [1.183, 5.233, 13.408], [9.667, 4.363, 6.299], [8.791, 8.791, 8.442], [5.428, 1.773, 11.662], [9.619, 6.216, 7.962], [8.195, 3.984, 6.92], [4.163, 6.075, 10.835], [8.882, 0.385, 5.348], [7.023, 5.058, 6.564], [9.527, 0.621, 12.568], [2.601, 3.229, 6.083], [9.505, 5.013, 16.074], [8.21, 2.306, 10.916], [2.325, 1.642, 6.184], [2.652, 4.67, 16.86], [7.65, 1.052, 6.193], [7.959, 2.862, 21.139], [9.894, 7.629, 8.699], [2.722, 5.117, 12.973], [5.708, 5.776, 7.151], [1.197, 8.036, 6.423], [3.154, 2.244, 15.17], [0.794, 8.129, 8.02], [0.125, 5.529, 6.868], [6.022, 7.938, 10.485], [8.999, 10.402, 8.448], [2.305, 1.253, 7.787], [4.691, 9.81, 11.545], [0.942, 1.291, 5.441], [7.701, 0.554, 7.745], [5.988, 5.991, 8.739], [3.509, 1.893, 8.694], [6.482, 4.025, 10.605], [9.195, 7.016, 12.569], [4.049, 5.816, 12.431], [0.524, 9.231, 5.57], [6.146, 9.09, 11.648], [10.324, 7.827, 13.426], [3.161, 1.077, 12.774], [8.339, 3.732, 8.516], [2.756, 0.891, 14.329], [3.242, 3.494, 8.703], [4.696, 9.592, 7.26], [5.389, 7.23, 6.49], [7.774, 2.646, 6.141], [4.857, 0.524, 6.558], [4.173, 8.086, 7.167], [8.782, 4.992, 10.708], [3.883, 7.493, 8.661], [3.593, 0.827, 5.575], [7.992, 3.744, 10.091], [1.122, 2.084, 16.512], [9.749, 6.088, 11.34], [1.544, 5.079, 7.528], [6.196, 0.616, 5.66], [2.238, 8.09, 21.128], [5.204, 4.763, 12.891], [10.135, 7.209, 10.236], [0.556, 6.672, 5.802], [9.411, 0.33, 9.931], [0.434, 5.175, 11.965], [10.387, 0.167, 5.928], [2.803, 8.039, 6.307], [2.924, 4.26, 7.298], [8.586, 0.729, 11.248], [10.269, 0.291, 7.538], [8.727, 0.587, 18.942], [8.404, 1.044, 22.891], [6.035, 4.589, 23.829], [7.252, 0.999, 16.064], [1.761, 6.336, 24.806], [4.976, 6.298, 22.278], [5.892, 8.955, 15.692], [1.711, 6.175, 20.592], [8.093, 9.421, 17.654], [8.865, 1.032, 20.884], [1.348, 6.791, 18.713], [8.407, 8.128, 22.837], [9.446, 1.087, 24.583], [4.304, 6.825, 15.806], [0.426, 4.29, 20.705], [6.034, 1.089, 23.836], [8.232, 2.837, 24.93], [3.09, 8.087, 24.767], [6.923, 6.341, 23.21], [5.645, 2.316, 14.215], [2.838, 1.028, 21.098], [1.761, 9.833, 24.809], [3.891, 8.042, 22.742], [6.924, 2.838, 23.211], [7.771, 5.83, 17.091], [8.23, 6.331, 24.926], [2.534, 6.304, 22.898], [1.975, 2.534, 18.763], [0.252, 1.54, 20.423], [9.524, 8.402, 18.876], [9.448, 4.587, 24.57], [2.477, 2.825, 22.907], [5.656, 6.482, 19.772], [3.086, 1.085, 24.756], [0.009, 2.829, 23.867], [7.101, 8.306, 19.354], [6.924, 9.839, 23.214], [8.447, 4.685, 22.814], [10.04, 9.698, 21.218], [8.229, 9.833, 24.936], [0.008, 6.334, 23.87], [0.008, 9.833, 23.879], [6.033, 8.089, 23.837], [0.721, 4.582, 25.643], [3.994, 4.586, 22.912], [3.985, 1.108, 22.924], [5.76, 9.76, 20.048], [8.954, 4.83, 20.723], [0.166, 1.226, 18.235], [9.196, 2.345, 15.088], [9.446, 8.087, 24.579], [8.768, 8.084, 20.737], [3.088, 4.589, 24.755], [7.42, 9.957, 21.193], [5.504, 1.345, 20.133], [4.99, 9.916, 22.243], [3.67, 6.198, 19.142], [4.774, 8.159, 20.549], [0.672, 8.543, 17.783], [6.01, 6.182, 17.88], [0.72, 1.087, 25.652], [1.888, 2.861, 20.78], [4.977, 2.83, 22.402], [8.484, 5.35, 18.882], [7.758, 3.285, 13.396], [1.76, 2.834, 24.804], [0.719, 8.081, 25.651], [7.237, 2.794, 18.454], [1.508, 9.943, 20.995], [2.997, 4.534, 21.013], [5.837, 4.457, 20.278], [1.692, 7.514, 16.404], [3.708, 0.954, 17.434], [1.402, 10.035, 18.934], [3.649, 8.565, 17.713], [0.677, 8.943, 12.52], [10.257, 3.425, 15.947], [0.848, 4.047, 14.471], [0.788, 6.682, 14.043], [1.15, 0.553, 14.219], [4.589, 3.265, 18.038], [5.813, 2.934, 19.316], [4.476, 9.886, 16.788], [6.801, 6.364, 14.923], [6.027, 10.101, 18.01], [4.298, 7.182, 13.238], [10.057, 10.128, 17.027], [9.766, 3.015, 17.683], [9.745, 9.049, 14.375], [3.018, 6.526, 17.317], [10.135, 6.618, 20.952], [7.142, 2.485, 15.156], [6.996, 3.908, 16.157], [3.543, 10.175, 15.086], [7.425, 6.42, 21.162], [6.414, 8.485, 13.127], [6.218, 3.306, 12.366], [2.518, 9.84, 22.936], [2.946, 2.74, 17.031], [5.575, 7.516, 14.616], [7.319, 10.21, 11.35], [8.302, 7.701, 16.755]]}, "structure_after_r2SCAN": {"cell_angstrom": [10.5, 10.5, 31.0], "elements": "O O Si O Si Si Si O O O O Si O O O O O O O Si O Si O Si O Si Si O O Si O Si O O O O O Si O O Si O Si Si O O Si O O O O Si Si O O O Si O Si O O O O O O O O Si O Si Si O O O O O Hf O O Hf Hf Hf O O Hf O O O O O Hf O O Hf Hf Hf Hf O O O O O Hf O Hf O O O Hf O O O O O O O Hf Hf Hf Hf Hf O Hf Hf O O O O O O Hf O O Hf O O O Hf O O Hf O O O O O O O Mo O O O O Mo Ta O O O O O O Ta O Mo O O O O Ta O Ta Mo O O", "tags": "101011100100100101101010100100100100001110111010000001001110011101100010112121111111211222211212121111211221211222221111112121111111211112211111111111111111111111111111111111", "positions_angstrom": [[3.413, 1.231, 10.13], [4.858, 1.587, 7.816], [5.035, 6.939, 9.699], [4.294, 5.002, 6.894], [-0.08, 10.484, 13.361], [4.058, 0.932, 11.566], [1.161, 5.495, 13.307], [9.667, 4.363, 6.299], [8.791, 8.791, 8.442], [5.365, 1.856, 11.706], [9.619, 6.216, 7.962], [8.195, 3.984, 6.92], [4.211, 6.142, 10.837], [8.882, 0.385, 5.348], [7.023, 5.058, 6.564], [9.276, 0.826, 12.574], [2.601, 3.229, 6.083], [9.327, 5.617, 15.857], [8.141, 2.411, 10.843], [2.325, 1.642, 6.184], [2.286, 5.162, 16.755], [7.65, 1.052, 6.193], [7.725, 3.699, 21.116], [9.894, 7.629, 8.699], [2.652, 5.222, 12.79], [5.708, 5.776, 7.151], [1.197, 8.036, 6.423], [2.938, 2.733, 15.022], [0.794, 8.129, 8.02], [0.125, 5.529, 6.868], [5.963, 8.062, 10.443], [8.999, 10.402, 8.448], [2.305, 1.253, 7.787], [4.571, 9.911, 11.633], [0.942, 1.291, 5.441], [7.701, 0.554, 7.745], [5.988, 5.991, 8.739], [3.509, 1.893, 8.694], [6.371, 4.081, 10.591], [9.174, 7.244, 12.544], [4.02, 5.946, 12.423], [0.524, 9.231, 5.57], [6.04, 9.215, 11.607], [10.344, 8.13, 13.286], [3.018, 1.37, 12.695], [8.339, 3.732, 8.516], [2.523, 1.36, 14.232], [3.242, 3.494, 8.703], [4.696, 9.592, 7.26], [5.389, 7.23, 6.49], [7.774, 2.646, 6.141], [4.857, 0.524, 6.558], [4.173, 8.086, 7.167], [8.603, 5.159, 10.704], [3.883, 7.493, 8.661], [3.593, 0.827, 5.575], [7.896, 3.851, 10.073], [0.984, 2.56, 16.504], [9.626, 6.203, 11.354], [1.544, 5.079, 7.528], [6.196, 0.616, 5.66], [2.018, 8.956, 21.17], [5.172, 4.929, 12.954], [10.137, 7.254, 10.236], [0.556, 6.672, 5.802], [9.351, 0.365, 9.937], [0.253, 5.244, 11.992], [10.387, 0.167, 5.928], [2.803, 8.039, 6.307], [2.924, 4.26, 7.298], [8.457, 0.844, 11.183], [10.269, 0.291, 7.538], [8.588, 1.324, 18.908], [8.161, 1.898, 22.848], [5.782, 5.456, 23.788], [7.378, 1.278, 16.16], [1.508, 7.202, 24.764], [4.707, 7.177, 22.276], [5.522, 9.403, 15.54], [1.324, 7.002, 20.812], [8.02, 10.186, 17.598], [8.646, 1.869, 20.838], [1.312, 7.468, 18.884], [8.139, 8.976, 22.8], [9.193, 1.953, 24.542], [4.001, 7.29, 15.808], [0.171, 5.086, 20.776], [5.781, 1.955, 23.795], [7.979, 3.703, 24.889], [2.837, 8.954, 24.726], [6.67, 7.208, 23.169], [5.618, 2.49, 14.258], [2.624, 1.894, 21.096], [1.508, 10.699, 24.768], [3.654, 8.917, 22.734], [6.671, 3.704, 23.17], [7.813, 6.608, 17.012], [7.977, 7.198, 24.885], [2.253, 7.14, 22.87], [1.901, 3.219, 18.724], [0.058, 2.369, 20.438], [9.476, 9.111, 18.901], [9.194, 5.454, 24.529], [2.248, 3.705, 22.866], [5.479, 7.251, 19.61], [2.833, 1.951, 24.715], [-0.244, 3.696, 23.826], [7.016, 9.184, 19.301], [6.671, 10.705, 23.173], [8.172, 5.535, 22.798], [9.798, 10.548, 21.209], [7.976, 10.699, 24.895], [-0.245, 7.201, 23.829], [-0.245, 10.699, 23.837], [5.78, 8.955, 23.796], [0.468, 5.449, 25.602], [3.746, 5.44, 22.874], [3.745, 1.969, 22.891], [5.568, 10.546, 19.925], [8.707, 5.629, 20.703], [0.065, 1.88, 18.246], [9.176, 2.867, 15.148], [9.193, 8.954, 24.538], [8.557, 8.946, 20.698], [2.835, 5.455, 24.714], [7.174, 10.823, 21.158], [5.277, 2.142, 19.951], [4.736, 10.737, 22.173], [3.735, 6.79, 18.728], [4.572, 8.946, 20.342], [0.649, 9.206, 17.828], [6.106, 6.982, 17.811], [0.467, 1.954, 25.611], [1.694, 3.71, 20.694], [4.743, 3.691, 22.34], [8.486, 6.1, 18.819], [7.695, 3.418, 13.328], [1.507, 3.7, 24.762], [0.466, 8.948, 25.609], [7.145, 3.594, 18.444], [1.28, 10.813, 21.03], [2.74, 5.433, 20.955], [5.584, 5.217, 20.127], [1.163, 7.887, 16.428], [3.548, 1.519, 17.301], [1.269, 10.827, 19.012], [3.019, 9.217, 17.561], [0.567, 9.323, 12.365], [10.155, 4.062, 15.958], [0.819, 4.478, 14.51], [0.939, 7.04, 13.771], [0.929, 1.004, 14.09], [4.494, 3.918, 17.739], [5.625, 3.717, 19.131], [4.152, 10.363, 16.703], [6.6, 6.771, 15.072], [5.713, 10.618, 17.87], [4.148, 7.324, 13.238], [10.021, 10.781, 17.039], [9.777, 3.776, 17.711], [9.77, 9.282, 14.321], [2.666, 6.993, 17.205], [9.84, 7.42, 21.054], [7.151, 2.741, 15.154], [6.935, 4.185, 16.042], [3.247, 10.645, 15.024], [7.17, 7.226, 21.085], [6.315, 8.614, 13.09], [6.109, 3.427, 12.386], [2.296, 10.725, 22.935], [2.771, 3.265, 16.904], [5.362, 7.867, 14.605], [7.188, 10.326, 11.26], [8.238, 8.463, 16.695]]}, "run_times": ["melt and quench of 2 cells with the learned potential PET-MAD, 64 runs (174 atoms): 3,138 to 5,772 s each on 4 vCPUs (AMD EPYC, Intel Xeon).", "r²SCAN relaxation, 128 runs (174 atoms): 139 to 947 s each on 16 vCPUs (AMD EPYC, Intel Xeon).", "HSE06 single point, 4 runs (174 atoms): 534 to 1,585 s each on 16 vCPUs (AMD EPYC, Intel Xeon)."]}